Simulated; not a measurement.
{"formula": "Ra2LuNbO6", "space_group": "Fm-3m", "property": "relaxed structure and formation energy", "method": {"name": "r²SCAN", "program": "dft", "known_error": "On oxides and halides in our tests, it missed measured formation enthalpies by 0.07 eV per atom and volumes by 1% on average."}, "notes": ["A learned potential took the relaxation's first steps, and DFT finished it. No distortion of lower symmetry was looked for, except any that an order of spins or orbitals brings, so the crystal may be unstable against one.", "The values with spin–orbit coupling rest on a further run, with no atom moved. All the others leave it out.", "The hull is built from a list of measured and predicted phases of these elements, in the same method. Most of those were relaxed by a learned potential and then loosely by DFT, which in a few left the potential's cell as it was.", "In our tests the cohesive energies of 22 transition metals missed by 0.4 eV per atom on average, and a compound carries its elements' errors in proportion.", "The formation energy is relative to bcc Ra, hcp Lu (ferromagnetic in r²SCAN, unlike the real metal; the moments lower that metal by about 25 meV per Lu atom), bcc Nb and O₂ molecules.", "Our list of phases has no other structure of this formula, so none was compared.", "Nearly all the compounds of Ra from which the hull is built are copies of like elements' compounds, so a missing competing phase is likelier than usual.", "Radium has no stable isotope, so this crystal is radioactive.", "In a wide-gap oxide of Ti, V, Nb, Ta, Mo or W, the gap in r²SCAN is typically 0 to 15% below the measured edge of absorption, by our tests.", "With spin–orbit coupling a gap in r²SCAN is usually too narrow, so it needn't be nearer the real one than the gap without."], "values": {"formation_energy_eV_per_atom": -3.336, "energy_above_hull_meV_per_atom": 0, "cohesive_energy_eV_per_atom": 6.41, "band_gap_eV": 3.45, "gap_is_direct": false, "least_direct_gap_eV": 3.53, "density_g_per_cm3": 8.92, "volume_Å3_per_atom": 15.2, "magnetic_order": "none", "formation_energy_with_spin_orbit_eV_per_atom": -3.334, "band_gap_with_spin_orbit_eV": 3.35, "least_direct_gap_with_spin_orbit_eV": 3.42, "dimensions_of_bonding": 3, "is_polar": false, "nearest_neighbours_Å": {"Nb–O": 2.01, "Lu–O": 2.22, "Ra–O": 3.0}, "neighbours": {"Ra": "12 O at 3.00 Å [RaO₁₂ cuboctahedron]", "Lu": "6 O at 2.22 Å [LuO₆ octahedron]", "Nb": "6 O at 2.01 Å [NbO₆ octahedron]", "O": "1 Nb at 2.01 Å, 1 Lu at 2.22 Å and 4 Ra at 3.00 Å"}, "shortest_distances_of_other_pairs_Å": {"Ra–Lu": 3.67, "Ra–Nb": 3.67}, "lowest_mixture_of_other_formulas": [{"formula": "Ra4Nb2O9", "space_group": "P6_3/m", "share_of_atoms": 0.75, "formation_energy_eV_per_atom": -3.05, "structure_is_by_analogy": true}, {"formula": "Lu2O3", "space_group": "Ia-3", "share_of_atoms": 0.25, "formation_energy_eV_per_atom": -3.86, "structure_is_from": "the Materials Project"}], "energy_above_that_mixture_meV_per_atom": -83}, "structure": {"cell": {"a": 8.471}, "sites": [["Ra", "8c", 0.25, 0.25, 0.25], ["Lu", "4a", 0, 0, 0], ["Nb", "4b", 0.5, 0.5, 0.5], ["O", "24e", 0.2627, 0, 0]], "relaxed_in": "r²SCAN", "before_relaxation": {"source": "a guess, made by putting other elements into another crystal's structure, with its cell estimated from like compounds, by learned potentials and a fit to DFT's volumes", "space_group": "Fm-3m", "cell": {"a": 8.468}, "sites": [["Ra", "8c", 0.25, 0.25, 0.25], ["Lu", "4a", 0, 0, 0], ["Nb", "4b", 0.5, 0.5, 0.5], ["O", "24e", 0.262, 0, 0]]}}, "notes_on_the_results": {"notes": ["Through its 12 O, Ra shares faces with 6 Ra, 4 Lu and 4 Nb, and corners with 12 Ra. Through its 6 O, Lu shares faces with 8 Ra, and corners with 6 Nb. Through its 6 O, Nb shares faces with 8 Ra, and corners with 6 Lu.", "The relaxed crystal is itself among the listed phases, one built by analogy with a form of Ba₂PrNbO₆.", "No moments survive from a start with parallel spins.", "The band gap is indirect, from a point near k = (0.1, 0.03, 0) to X. The least direct gap lies at a point near k = (0.13, 0, 0). Here k is in the reciprocal axes of the conventional cell."]}, "run_times": {"relaxation_and_ground_state": ["The learned potential PET-MAD, first guess at the structure, which DFT may not use (10 atoms): 7 s on 4 vCPUs (AMD EPYC).", "r²SCAN single point, 3 runs (10 atoms): from 8 s (4×4×4 k-mesh) to 20 s (4×4×4 k-mesh, spin-polarised) on 4 vCPUs (Intel Xeon), summing to 47 s.", "r²SCAN relaxation (10 atoms, 4×4×4 k-mesh, 4 steps): 25 s on 4 vCPUs (Intel Xeon).", "r²SCAN single point with band energies, 3 runs (10 atoms, 4×4×4 k-mesh): from 10 s (bands at 5 k-points) to 13 s (bands at 33 k-points) on 4 vCPUs (Intel Xeon), summing to 34 s.", "r²SCAN+SOC single point with band energies (10 atoms, 4×4×4 k-mesh, bands at 10 k-points): 96 s on 4 vCPUs (Intel Xeon).", "r²SCAN+SOC single point with band energies (10 atoms, 4×4×4 k-mesh, with a search for the band edges over many further k-points): 32 s on 16 vCPUs (Intel Xeon).", "Together these used 22 vCPU-minutes."]}}